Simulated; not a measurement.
{"material": "amorphous B₃₇Si₃₂Ca₃₁ oxide", "nominal_atomic_percent": {"B": 14.77, "Ca": 12.38, "O": 60.08, "Si": 12.77}, "how_its_cells_were_made": "The learned potential PET-MAD-S 1.6 cooled 6 melts of about 102 atoms (starting temperature 3300 to 4200 K) at 90 to 120 K/ps, with its pressure corrected to DFT's, to 45% of their starting temperature, and then to 300 K in a few ps. VASP, in r²SCAN+rVV10 without spin, then relaxed each glass's atoms and volume at 0 K. Springs kept the hot anions from pairing. So fast a quench leaves more disorder than a real glass has, and the composition may really crystallise or unmix.", "cell": "Number 6 of 6. One cell's values scatter about the glass's.", "atoms_in_the_cell": {"B": 16, "Ca": 13, "O": 63, "Si": 13}, "structure": {"method": "A learned potential's quench, last relaxed in r²SCAN+rVV10 by our DFT code.", "cubic_cell_side_angstrom": 11.063, "positions_angstrom": {"B": [[4.42, 3.66, 4.92], [3.81, 6.93, 8.98], [10.08, 1.7, 2.74], [8.97, 0.03, 10.55], [6.84, 0.33, 7.44], [2.0, 3.76, 5.69], [2.53, 1.57, 2.79], [7.93, 9.72, 1.44], [5.08, 4.73, 9.02], [1.77, 3.94, 3.13], [11.03, 1.15, 0.38], [1.37, 9.2, 4.49], [0.26, 5.24, 9.57], [5.47, 9.34, 2.01], [10.82, 1.25, 5.06], [5.15, 3.32, 0.01]], "Ca": [[7.69, 2.14, 4.91], [10.36, 5.31, 3.74], [8.17, 2.73, 0.95], [0.3, 9.18, 1.26], [6.41, 5.25, 6.5], [4.29, 9.52, 6.77], [1.87, 8.67, 9.39], [10.25, 0.47, 7.78], [8.22, 3.1, 8.71], [4.81, 2.14, 7.38], [6.14, 0.29, 10.31], [2.66, 7.12, 3.06], [2.5, 4.98, 0.3]], "O": [[10.31, 9.13, 7.52], [11.01, 5.5, 10.87], [6.8, 9.13, 1.94], [10.85, 8.39, 10.09], [1.31, 4.37, 9.4], [10.73, 5.74, 8.46], [4.85, 10.21, 1.12], [7.16, 0.01, 4.35], [8.55, 1.25, 10.04], [7.61, 10.36, 6.91], [0.4, 8.49, 5.19], [8.9, 9.06, 5.17], [7.17, 1.63, 7.21], [10.71, 7.2, 2.41], [1.35, 3.86, 4.49], [8.06, 4.7, 4.61], [6.1, 2.46, 10.76], [1.55, 9.09, 3.19], [4.82, 8.61, 2.96], [5.71, 0.01, 8.15], [8.83, 2.04, 2.99], [8.21, 6.86, 3.13], [10.36, 11.06, 0.04], [2.86, 1.31, 4.08], [3.57, 0.6, 6.48], [10.72, 2.53, 8.42], [3.36, 3.59, 5.84], [3.47, 0.46, 10.39], [4.55, 4.28, 10.24], [2.39, 2.21, 8.64], [8.74, 7.45, 8.63], [4.15, 4.22, 3.71], [9.69, 1.37, 5.72], [1.12, 1.52, 10.81], [9.48, 4.6, 1.85], [1.55, 5.12, 2.55], [2.24, 9.95, 5.28], [1.37, 10.82, 8.77], [2.12, 2.82, 2.4], [0.92, 1.04, 5.84], [2.87, 6.63, 9.9], [8.33, 5.03, 7.51], [6.2, 8.83, 5.33], [4.1, 5.96, 1.77], [4.78, 5.98, 8.53], [6.05, 6.42, 4.35], [5.61, 3.31, 5.39], [7.93, 10.78, 0.61], [6.5, 4.78, 2.41], [2.72, 0.59, 1.86], [8.84, 10.03, 9.52], [8.79, 6.78, 0.56], [8.64, 4.35, 10.48], [11.01, 1.25, 3.67], [3.85, 7.6, 5.07], [1.25, 3.86, 6.81], [9.08, 9.07, 1.79], [5.87, 3.94, 8.28], [10.58, 1.89, 1.43], [2.37, 9.41, 0.44], [9.82, 6.83, 6.29], [4.62, 3.39, 1.3], [3.84, 8.15, 8.37]], "Si": [[3.28, 10.65, 0.75], [5.25, 7.87, 4.4], [7.5, 9.91, 5.33], [4.86, 4.67, 2.29], [2.05, 0.91, 9.6], [7.28, 5.62, 3.58], [9.35, 6.2, 7.75], [9.46, 5.28, 0.41], [9.68, 8.71, 9.07], [1.08, 3.19, 8.27], [2.41, 0.5, 5.42], [10.1, 8.42, 6.04], [9.2, 7.43, 1.99]]}}, "density": {"method": "The volume that VASP's r²SCAN+rVV10 gave after the learned potential's quench.", "known_error": "It was 4% from the measured density (root mean square) in 45 oxide glasses and dense films.", "g_per_cm3": 2.54}, "thermal_conductivity": {"method": "Calculated by the harmonic theory of Allen and Feldman, in r²SCAN+rVV10 without spin, by our plane-wave PAW DFT code. That relaxed the cell's atoms again at its volume, to 0.003 eV/Å, and found its force constants by perturbation theory, at 500 eV and Γ. They were interpolated to 4×4×4 wavevectors, with the long-ranged forces of the Born charges. A mode's diffusivity sums its couplings to the others by the heat flux, and we gave that sum's delta function a Gaussian's standard deviation of 1.4 meV, which is four spacings of the lower half of the modes. The modes have Bose–Einstein statistics, and the structure is frozen at every temperature. Anharmonicity, the long free paths of sound waves, any electrons' heat and a film's interfaces are left out.", "known_error": "It usually reads low, and it failed its check on films. For about 55 bulk oxide glasses at room temperature, it gave a median 0.8 of the measured value, and 0.65 to 1.1 for eight in ten. About a quarter of those were measured as diffusivities, which we multiplied by our own heat capacities. For 19 oxide and nitride films the median was 0.8 too, but that range was 0.5 to 1.6, and it predicted the changes between one laboratory's films no better than assuming none. In–Zn and In–Ga–Zn oxides read 0.45 to 0.75, and no oxide of Hf or Zr could be checked. Other temperatures are nearly unchecked, and the cold values can be much lower still, as Si₃N₄'s was at 100 K.", "cautions": ["Some of these results are doubtful; see the notes after them."], "at_300_k_w_per_m_k": 0.719, "along_x_y_and_z_at_300_k_w_per_m_k": [0.638, 0.75, 0.77], "by_temperature_w_per_m_k": {"100 K": 0.408, "150 K": 0.539, "200 K": 0.622, "250 K": 0.678, "300 K": 0.719, "400 K": 0.775, "500 K": 0.812, "600 K": 0.836}, "notes_on_the_results": {"cautions": ["In this cell, some interpolated modes away from Γ are imaginary, and are left out."]}}, "dielectric_response": {"method": "Perturbation theory in r²SCAN+rVV10 by our DFT code, on a shifted 2×2×2 mesh, with the ions' part from the harmonic modes at Γ. One soft mode can dominate that part in a cell.", "known_error": "These weren't themselves checked against measurements. In 356 oxide cells both constants were a median 2% above those of a method in VASP, whose static constant erred by about 25% against measured oxides. That one was 1.6 to 1.8 times too high for five of nine films with much La or Zr, and only 0.4 to 0.6 of the four highest measured constants, those of Nb₂O₅, SrTa₂O₆, LaLuO₃ and a bismuth borate.", "electronic_dielectric_constant": 2.53, "static_dielectric_constant": 7.22, "mean_born_charges_e": {"B": 2.22, "Ca": 2.37, "O": -1.7, "Si": 3.13}}, "run_times": ["r²SCAN+rVV10 relaxation, perturbation theory with a field and Allen–Feldman sums in our DFT code (105 atoms): 400 s on 16 vCPUs (AMD EPYC)."]}